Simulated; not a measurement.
{"formula": "La6NiAl2", "space_group": "P-62m", "property": "plasma frequency and Fermi velocity", "method": {"name": "r²SCAN", "program": "The DFT code and BoltzTraP2 26.3.1", "known_error": "In our tests on 28 metals, its plasma frequencies missed the measured ones by 13% in the median and were mostly too high, most of all in the magnets Fe and FeSn, at 1.7 and 2.6 times the measured."}, "notes": ["BoltzTraP2 interpolated the bands from 1152 irreducible k-points. The sums over the Fermi surface are at 300 K, without spin–orbit coupling. The plasma frequency is Drude's, unscreened. All electrons are taken to have one mean free path λ, which isn't calculated. Correlations that make electrons heavier are left out."], "structure": {"cell": {"a": 8.872, "c": 3.882}, "sites": [["La", "3f", 0.4078, 0, 0], ["La", "3g", 0.7622, 0, 0.5], ["Ni", "1a", 0, 0, 0], ["Al", "2d", "1/3", "2/3", 0.5]], "relaxed_in": "r²SCAN", "starting_structure": "a calculated one from the Alexandria database"}, "values": {"plasma_frequency_eV": 2.3, "rms_fermi_velocity_1e5_m_per_s": 2.68, "resistivity_times_mean_free_path_1e-16_ohm_m2": 26.5, "lowest_plasma_frequency_eV": 1.85, "highest_plasma_frequency_eV": 3.01, "resistivity_times_mean_free_path_along_best_axis_1e-16_ohm_m2": 16.5, "resistivity_times_mean_free_path_along_worst_axis_1e-16_ohm_m2": 37.9}, "ground_state": {"method": "r²SCAN", "program": "dft", "energy_above_hull_meV_per_atom": 56, "magnetic_order": "none"}, "notes_on_the_results": {"notes": ["The plasma frequency is 1.85 eV in the ab plane and 3.01 along c, with a root mean square of 2.30. On their own k-mesh, these sums have 0.83 states per eV and atom at the Fermi level.", "The resistivity times λ is 37.9 × 10⁻¹⁶ Ω m² in the ab plane and 16.5 along c, with a harmonic mean of 26.5."]}, "run_times": {"this_property": ["r²SCAN single point with band energies (9 atoms, 250 k-points, bands at 42 k-points): 29 s on 4 vCPUs (AMD EPYC).", "r²SCAN single point with band energies, 8 runs (9 atoms, 250 k-points): from 14 s (bands at 90 k-points) to 60 s (bands at 1,152 k-points) on 16 vCPUs (AMD EPYC), summing to 4.2 min.", "BoltzTraP2, band interpolation and Boltzmann transport, 5 runs (9 atoms, 9 bands): from 3 s (42 irreducible k-points) to 14 s (1,152 irreducible k-points) on 4 vCPUs (AMD EPYC), summing to 27 s.", "Together these used 70 vCPU-minutes."]}}